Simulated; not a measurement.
{"formula": "Mg2GeO4", "space_group": "Pnma", "property": "point defect", "of": {"defect": "interstitial H"}, "method": {"name": "r²SCAN supercell at one k-point, searched from several starting structures in PBEsol, corrected for its size, and set against HSE06's band edges", "program": "VASP 6.6.1, with our DFT code for the band edges and the permittivity, and pydefect 0.10.1 for the correction", "known_error": "This sort of defect wasn't checked systematically, but donors' levels deeper than 0.1 eV were 0.4 eV from measured ones on average, and anion vacancies' 0.6 eV; formation energies were 0.5 eV off for Schottky and Frenkel pairs, nearly all in halides, and a like calculation of neutral oxygen vacancies was 0.8 eV off."}, "notes": ["Charges from +1 to −1 were calculated, in a supercell of 112 atoms whose images lie 11.5 Å apart. There, at one mean-value k-point, away from Γ, VASP relaxed eleven defect structures with PBEsol, and then, with r²SCAN, the best at each charge that the defect held. A relaxation stops, often at its first step in the second functional, once it is predicted to gain under 4 meV more in the first or 8 meV in the second, and that gain is counted. One that runs out of steps may have up to 50 meV left. The size correction (after Kumagai and Oba) uses a static permittivity of 7.4 to 7.7 by axis.", "Only its likeliest places were calculated, so a lower one may have been missed. Only the nearest neighbours are listed, so longer bonds may be left out. HSE06 often makes so wide a gap too narrow, by a few tenths of an eV or, in the widest, by over 2 eV, so levels may lie further from one edge or both than is given, and one just inside the true gap may be missed. The edges' error also passes into the formation energies of charged states, and of those with a shallow or localised carrier.", "The remaining notes are on the crystal's structure and ground state.", "A real form can lie above another if it is made at high pressure or temperature. DFT can also misrank two forms, as r²SCAN puts rutile above anatase, and hcp Co above bcc.", "The gap in r²SCAN is typically 20 to 30% too narrow, by our tests."], "caution": "Some of these results are doubtful; see the notes after them.", "values": {"host_band_gap_eV": 5.47, "stable_charges": null, "transition_levels": [{"charges": "+1/0", "above_valence_band_eV": null, "below_conduction_band_eV": null}, {"charges": "0/-1", "above_valence_band_eV": null, "below_conduction_band_eV": null}], "formation_energy_with_fermi_level_at_valence_band_top_eV": {"+1": -2.0, "0": null, "-1": 6.6}, "formation_energy_with_fermi_level_in_mid_gap_eV": 0.74, "growth_for_these_energies": {"favours_the_defect": "most", "chemical_potentials_from_elements_at_0_K_eV": {"H": -0.71}, "in_equilibrium_with": ["H₂ gas at 1000 K and 1 bar"]}, "unpaired_electrons": {"+1": 0, "0": 1, "-1": 0}}, "structure": {"cell": {"a": 10.292, "b": 6.023, "c": 4.913}, "sites": [["Mg", "4a", 0, 0, 0], ["Mg", "4c", 0.2243, 0.25, 0.4928], ["Ge", "4c", 0.4053, 0.25, 0.9356], ["O", "4c", 0.06, 0.25, 0.7292], ["O", "4c", 0.4082, 0.25, 0.2883], ["O", "8d", 0.1647, 0.521, 0.2661]], "relaxed_in": "r²SCAN", "starting_structure": "a calculated one from the Materials Project"}, "ground_state": {"method": "r²SCAN", "program": "our DFT code", "energy_above_hull_meV_per_atom": 18, "magnetic_order": "none"}, "notes_on_the_results": {"notes": ["Aligned by the mean electrostatic potential, HSE06's valence-band top lies 0.85 eV below r²SCAN's, and its conduction-band bottom 0.27 eV above r²SCAN's, whose gap is 4.35 eV with the supercell's settings. Unless it is said below, a deep level stays put while those edges move, so its depth changes by that edge's shift.", "The charges' crossing (+1/−1) lies 4.30 eV above the valence-band top.", "At a charge of +1, it has 1 O at 0.99 Å. At a charge of −1, it has 1 Ge at 1.54 Å. At a charge of 0 the defect has the localised electron. 38% of its orbital is on one Ge, with 46% in all on three O nearby. The Ge's 4 bonds to O, of 1.73 to 1.86 Å, lengthen by between 0.08 and 0.39 Å. The Ge moves 0.27 Å relative to those neighbours. Farther out, one H at 2.36 Å moves most, by 1.70 Å.", "The following capture's numbers are only for information, and aren't settled, since the energy of one of its two charges isn't. At a charge of 0 the defect can capture a hole from the valence-band top, which frees 4.13 eV. The atoms then rearrange, by 4.4 amu^½ Å in mass-weighted distance, and give 2.12 eV to phonons, so the emission peaks at 2.01 eV. Of that relaxation, 0.35 eV is the correction for the cell's size, mostly for the ions' polarisation beyond it. The motion and its forces are only those within the cell. An atom moves by 1.5 Å or more, so that distance is too long if a like site lies nearer. By the forces that set off that motion, the phonons' mean energy is 60 meV, and so the Huang–Rhys factor is 35. That makes the band 0.84 eV wide at half its height in the cold, and 0.93 eV at 300 K. The two states' parabolas cross 0.47 eV up, which is the classical barrier to capture without light. Any error in HSE06's gap passes into these energies.", "At a charge of 0 the electron is loosely trapped. In our tests such ones came out up to 1.1 eV deeper than in HSE06, so that charge's energy and levels aren't settled.", "These numbers aren't settled, and are only for information. The charges that came out stable are +1, 0 and −1. With the Fermi level at the valence-band top, the formation energy came out at 2.14 eV at a charge of 0. A localised carrier's energy is from an orbital of the distorted cell without it, and moves with its band edge from r²SCAN to HSE06. Counted from the valence-band top, the runs put the level (+1/0) at 4.13 eV and the level (0/−1) at 4.47 eV.", "H₂ is taken as no richer than at 1000 K and 1 bar, and all else is at 0 K. Steam and hydrogen's other gaseous compounds are counted only as solids at 0 K, so in a crystal that hydrogen reduces easily the true formation energy is higher. With the Fermi level less than 2.00 eV above the valence-band top its energy is below zero, so it would form until it had pushed the Fermi level back.", "The remaining notes are on the crystal's structure and ground state.", "The crystal lies 18 meV per atom above another structure of this formula, a measured one (COD 9010486) in space group Fd-3m."]}, "run_times": {"this_property": ["Our DFT code, r²SCAN single point (28 atoms, 36 k-points): 12 s on 4 vCPUs (AMD EPYC).", "Our DFT code, HSE06 single point (28 atoms, 16 k-points): 42 s on 16 vCPUs (AMD EPYC).", "Our DFT code, r²SCAN single point with band energies (28 atoms, 64 k-points, bands at 4 k-points): 22 s on 4 vCPUs (AMD EPYC).", "Our DFT code, r²SCAN DFPT Γ-point phonons, permittivity and Born charges with their ground state (28 atoms, 36 k-points, further k-points of its own for the field's response): 74 s on 16 vCPUs (AMD EPYC).", "pydefect, finite-size charge corrections, 14 runs: 2 to 3 s each on 4 vCPUs, summing to 31 s.", "Its runs, timed or not, include those on the perfect crystal, and any on an element, but not those behind its hull of competing phases."]}}